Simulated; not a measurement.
{"formula": "Li4Ho3YS8", "space_group": "R-3m", "property": "effective masses", "method": {"name": "r²SCAN without spin–orbit coupling or phonons, as the bare bands' conductivity masses, averaged over each edge's carriers at 300 K", "program": "Our DFT code and BoltzTraP2 26.3.1", "known_error": "We have no test with 4f electrons in the core, and in our tests against HSE06 with spin–orbit coupling, r²SCAN's mean masses were 8% off for the electrons of 12 semiconductors and 13% off for the holes of nine, which were mostly too light."}, "notes": ["A carrier's mass is the harmonic mean over directions.", "The distance to the next band is the least at one k-point, among the states within 0.1 eV of the edge.", "Real 4f levels, which are left out, can lie within the gap, and then take the place of a band edge.", "The calculated cell is nearly 4 copies of a smaller one. That folds the bands, so the next band can be the same one, brought from another wavevector.", "The remaining notes are on the crystal's structure and ground state.", "Ho is calculated as trivalent, with its 4f electrons held in the core, so their moment and levels are left out. Its PAW file is pslibrary's, regenerated with an added f projector that was set by agreement with VASP.", "The gap in r²SCAN is usually too narrow, but the 4f levels that are left out, above all Pr's and Tb's, can really lie inside a wide gap, and make the real one narrower still."], "values": {"electron_mass_mₑ": 0.51, "electron_masses_by_direction_mₑ": {"in the ab plane": 0.47, "along c": 0.59}, "electron_density_of_states_mass_mₑ": 1.1, "effective_density_of_conduction_states_at_300_K_per_cm3": 2.8e+19, "distance_to_the_next_conduction_band_eV": 0.0, "hole_mass_mₑ": 0.96, "hole_masses_by_direction_mₑ": {"in the ab plane": 2.2, "along c": 0.45}, "hole_density_of_states_mass_mₑ": 2.8, "effective_density_of_valence_states_at_300_K_per_cm3": 1.1e+20, "distance_to_the_next_valence_band_eV": 0.05}, "structure": {"cell": {"a": 7.779, "c": 18.497}, "sites": [["Li", "3a", 0, 0, 0], ["Li", "9e", 0.5, 0, 0], ["Ho", "9d", 0.5, 0, 0.5], ["Y", "3b", 0, 0, 0.5], ["S", "6c", 0, 0, 0.2494], ["S", "18h", 0.166, 0.834, 0.0837]], "relaxed_in": "r²SCAN", "starting_structure": "a calculated one from the Alexandria database"}, "ground_state": {"method": "r²SCAN", "program": "our DFT code", "energy_above_hull_meV_per_atom": 0, "magnetic_order_without_4f_moments": "none"}, "notes_on_the_results": {"notes": ["Two bands meet at the conduction bottom, to within 5 meV."]}, "run_times": {"this_property": ["Our DFT code, r²SCAN single point with band energies, 2 runs (16 atoms, 3×3×3 k-mesh): 8 s (bands at 1 k-point) and 20 s (bands at 31 k-points) on 4 vCPUs (Intel Xeon).", "Our DFT code, r²SCAN single point with band energies, 4 runs (16 atoms, 3×3×3 k-mesh): from 8 s (bands at 115 k-points) to 23 s (bands at 320 k-points) on 16 vCPUs (Intel Xeon), summing to 59 s.", "BoltzTraP2, band interpolation and Boltzmann transport (16 atoms, 6 bands, 244 irreducible k-points): 4 s on 4 vCPUs (Intel Xeon).", "Together these used 18 vCPU-minutes."]}}